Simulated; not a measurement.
{"material": "amorphous SiO₂/largely crystalline HfO₂ with an oxide layer of 50% Tb and 50% W", "family": "dipole layers between amorphous silica and largely crystalline hafnia", "design": {"dopant": "W", "codopant": "Tb", "share": 50}, "added_cations_1e14_per_cm2": {"Tb": 3.63, "W": 3.63}, "method": "Learned potentials made this structure. NEP89 quenched the two films, and PET-MAD relaxed them, and then, with every mass set to 25 u, melted the middle of the stack at 5000 K, held it at 3200 K for 4.5 ps, cooled it to 1400 K in 9 ps and then to 100 K, and relaxed it. r²SCAN in our DFT code at 500 eV (PAW, Γ point, dipole correction) then relaxed it for up to 12 steps, towards 0.12 eV/Å. Atoms tagged 0 stayed where the potentials put them, and those tagged 2 moved as one body. The undoped stacks' and crystalline oxides' values were calculated beforehand in our DFT code, with the same PAW files. A threshold shift is the vacuum step of a blank, which is the same stack with a layer of HfO₂, less this stack's. The learned potential is poor for open 4f shells, so it melted Y in place of Tb, and only the DFT relaxation tells the two apart. There Tb is trivalent, with its 4f electrons held in the core, so their levels are left out of the gap.", "check_against_measurements": "This method missed its check: for six elements, differences between mean shifts were 0.32 V off, where 0.25 was allowed and predicting no change gives 0.44. That supports a large change's direction, and not its size. The other quantities are unchecked. No measured shift was compared for Tb. No measured shift was compared for W.", "limits": "There is no silicon channel, gate metal or fixed charge, and the layer was put at the interface by hand. The potentials have no explicit long-range electrostatics. PET-MAD's energies favour large dipoles more than r²SCAN's do, so it probably exaggerates differences between layers. The slab's free faces can set its gap. The melt's height is fixed by an assumed volume for each oxide, which the added thickness mostly repeats.", "note": "This is one small glass. Its step scatters from glass to glass by 0.6 to 1.2 V, depending on the layer, so only the mean of many is a prediction. A state's shares are as our DFT code divides it among the atoms, and another division would give other shares.", "caution": "Some of these results are doubtful; see the notes after them.", "zero_of_the_shifts": "The blank only adds HfO₂ to HfO₂, which should shift nothing, yet its vacuum step lies 0.26 ± 0.05 V from that of the stack with no layer, for an unknown cause. So the zero of these shifts is unsure by about that much, and those from the blank were mostly more negative than the measured ones. This layer's mean shift is negative from the blank and positive from the stack with no layer, so the calculation doesn't show which way it moves a threshold.", "threshold_shift_of_all_cells_V": {"mean": -0.208, "standard_error": 0.063, "cells": 125, "mean_from_the_stack_with_no_layer": 0.048}, "r2SCAN": {"vacuum_step_hafnia_less_silica_eV": -1.426, "slab_gap_eV": 3.62, "highest_filled_state_shares": {"O": 0.95, "Si": 0.0, "Hf": 0.04, "W": 0.0, "Tb": 0.0}, "lowest_empty_state_shares": {"O": 0.38, "Si": 0.01, "Hf": 0.01, "W": 0.59, "Tb": 0.0}, "threshold_shift_V": -0.099, "largest_force_left_eV_per_angstrom": 0.088, "dopants": {"Tb": {"effective_coordination_number": 6.32, "oxygen_bond_angstrom": 2.325, "share_of_its_oxygens_on_Si": 0.23, "share_of_its_oxygens_on_Hf": 0.59}, "W": {"effective_coordination_number": 4.5, "oxygen_bond_angstrom": 1.834, "share_of_its_oxygens_on_Si": 0.11, "share_of_its_oxygens_on_Hf": 0.5}}, "Si_O_Si_bridges": 44, "oxygens_on_one_Si": 8, "O_O_bonds": 0}, "structure_from_the_learned_potentials": {"cell_angstrom": [10.5, 10.5, 30.0], "elements": "O Si Si O O O Si O O O O Si O Si Si O Si Si O O O Si Si O O O O O O O O O Si O O O Si Si O O O Si O O O O Si O Si O Si O O O O Si O O Si Si O O Si Si O O Si O Si O O O Hf O O Hf O O Hf O O O Hf Hf Hf O O Hf O O Hf O O Hf O O O Hf O O O O O O Hf Hf O O O O O O O O O O O Hf Hf O O O O O O Hf Hf O O Hf O O Hf Hf Hf O O O O Hf O Hf Hf Hf O O O O O O W Tb Tb O Tb O O O Tb W O O O O O O W O O W", "tags": "11011110011110101111101110110111100101000000001100000110011111001001000012212211222112212211122211111112211121121222122111212212221122222111122111111111111111111111111111", "positions_angstrom": [[0.993, 2.474, 10.008], [1.69, 8.029, 9.487], [0.545, 3.571, 8.919], [5.963, 9.583, 18.101], [0.17, 4.802, 9.902], [9.17, 3.009, 11.396], [5.014, 2.368, 11.688], [4.433, 6.752, 5.332], [5.133, 9.379, 5.828], [8.203, 9.222, 10.428], [4.852, 5.484, 9.571], [10.138, 6.147, 10.562], [7.724, 7.454, 12.23], [8.955, 9.348, 6.969], [5.273, 9.961, 12.034], [5.259, 4.156, 5.388], [10.368, 5.7, 13.789], [8.053, 9.019, 12.039], [10.258, 4.122, 14.267], [4.971, 1.993, 10.092], [7.648, 4.868, 12.507], [8.358, 6.497, 8.222], [2.734, 8.37, 12.118], [6.584, 2.593, 12.036], [3.966, 3.362, 12.348], [4.256, 7.725, 7.769], [8.72, 6.412, 9.802], [10.258, 5.885, 12.162], [6.817, 6.023, 8.146], [4.665, 0.931, 12.523], [1.772, 9.088, 13.263], [2.748, 6.782, 12.176], [5.794, 0.717, 9.465], [9.848, 2.943, 7.945], [9.446, 10.3, 8.183], [4.249, 8.857, 12.535], [4.066, 5.213, 5.766], [10.442, 1.976, 11.191], [5.896, 3.523, 7.798], [5.955, 1.586, 5.873], [10.474, 4.151, 5.655], [6.244, 3.152, 6.252], [1.408, 8.662, 8.006], [2.59, 8.597, 5.765], [10.284, 9.016, 6.043], [8.441, 7.936, 7.542], [7.675, 3.642, 11.455], [9.818, 0.644, 10.566], [6.064, 0.06, 6.486], [7.864, 3.404, 6.066], [1.165, 8.214, 6.472], [2.559, 4.74, 5.318], [1.379, 4.453, 7.822], [7.398, 1.001, 9.472], [1.673, 8.146, 17.683], [1.242, 4.994, 6.27], [0.971, 6.608, 6.301], [2.512, 6.642, 9.314], [7.707, 6.26, 13.294], [8.708, 0.037, 9.616], [5.371, 9.984, 10.427], [7.11, 4.124, 10.011], [9.262, 3.897, 6.73], [3.867, 6.323, 8.559], [2.428, 8.962, 10.599], [5.434, 0.229, 7.986], [4.122, 8.143, 6.171], [0.348, 7.556, 10.226], [6.134, 4.733, 8.86], [9.126, 5.378, 7.372], [7.634, 10.082, 6.329], [3.843, 5.244, 7.365], [3.416, 7.457, 18.822], [5.422, 7.71, 22.865], [5.421, 10.434, 22.671], [0.263, 10.419, 13.832], [8.921, 7.71, 22.863], [7.173, 5.224, 24.626], [8.826, 5.271, 20.476], [5.536, 1.729, 19.298], [8.924, 10.433, 22.672], [0.171, 2.783, 24.676], [8.921, 3.931, 24.253], [0.12, 2.164, 19.018], [5.457, 5.448, 20.606], [3.67, 5.225, 24.626], [8.92, 2.46, 22.863], [3.631, 2.33, 19.344], [3.671, 8.033, 24.678], [7.171, 2.782, 24.682], [8.917, 10.156, 20.478], [1.63, 1.153, 14.993], [9.722, 1.524, 14.792], [8.923, 9.18, 24.255], [0.172, 8.032, 24.678], [0.172, 10.475, 24.629], [3.423, 10.01, 15.514], [2.061, 5.03, 20.518], [5.766, 9.009, 15.254], [3.872, 3.141, 17.424], [6.931, 4.091, 20.288], [7.204, 6.468, 21.088], [7.249, 9.051, 20.438], [0.17, 5.225, 24.626], [1.922, 3.93, 24.253], [0.195, 9.385, 17.636], [3.585, 6.41, 21.03], [8.978, 8.968, 18.485], [7.171, 10.473, 24.629], [4.186, 8.056, 16.995], [0.175, 1.183, 20.952], [8.923, 5.184, 22.669], [4.059, 3.972, 20.344], [1.922, 10.433, 22.672], [5.422, 5.184, 22.67], [5.422, 2.459, 22.866], [7.373, 1.147, 20.999], [5.422, 3.931, 24.253], [7.171, 6.595, 23.153], [2.232, 3.49, 14.708], [8.898, 1.026, 18.866], [0.234, 5.859, 20.937], [1.922, 2.459, 22.864], [5.391, 6.889, 19.168], [3.672, 2.783, 24.679], [3.671, 1.344, 23.154], [7.404, 2.408, 19.346], [7.172, 8.032, 24.68], [1.921, 5.184, 22.67], [1.922, 9.18, 24.254], [1.133, 0.365, 18.654], [3.935, 6.682, 14.9], [0.171, 6.594, 23.152], [5.422, 9.181, 24.255], [0.17, 1.344, 23.153], [1.921, 7.711, 22.862], [3.671, 10.474, 24.63], [2.374, 5.826, 18.782], [1.726, 3.171, 19.664], [7.332, 7.772, 18.802], [5.082, 3.539, 14.829], [7.171, 1.345, 23.155], [3.671, 6.595, 23.152], [1.728, 10.156, 20.61], [1.221, 6.267, 14.421], [3.326, 9.018, 20.078], [3.678, 0.451, 18.098], [5.297, 1.238, 16.079], [6.946, 7.303, 16.843], [5.324, 5.397, 16.775], [5.376, 3.657, 16.588], [5.389, 10.255, 20.349], [2.227, 8.054, 15.436], [6.395, 6.416, 14.235], [3.188, 5.173, 13.501], [0.138, 9.051, 20.602], [0.684, 1.533, 12.539], [9.315, 9.499, 12.896], [3.661, 1.72, 14.444], [5.593, 7.309, 15.663], [3.447, 1.071, 20.932], [6.918, 3.142, 17.39], [6.758, 9.826, 12.611], [8.974, 6.356, 14.306], [8.591, 6.287, 18.866], [9.286, 3.506, 19.596], [0.547, 2.694, 15.201], [0.264, 9.376, 15.664], [0.383, 2.821, 16.988], [4.706, 10.214, 16.848]]}, "structure_after_r2SCAN": {"cell_angstrom": [10.5, 10.5, 30.0], "elements": "O Si Si O O O Si O O O O Si O Si Si O Si Si O O O Si Si O O O O O O O O O Si O O O Si Si O O O Si O O O O Si O Si O Si O O O O Si O O Si Si O O Si Si O O Si O Si O O O Hf O O Hf O O Hf O O O Hf Hf Hf O O Hf O O Hf O O Hf O O O Hf O O O O O O Hf Hf O O O O O O O O O O O Hf Hf O O O O O O Hf Hf O O Hf O O Hf Hf Hf O O O O Hf O Hf Hf Hf O O O O O O W Tb Tb O Tb O O O Tb W O O O O O O W O O W", "tags": "11011110011110101111101110110111100101000000001100000110011111001001000012212211222112212211122211111112211121121222122111212212221122222111122111111111111111111111111111", "positions_angstrom": [[0.986, 2.461, 9.994], [1.689, 8.033, 9.477], [0.545, 3.571, 8.919], [5.938, 9.688, 17.934], [0.193, 4.798, 9.92], [9.142, 2.999, 11.376], [4.979, 2.349, 11.65], [4.433, 6.752, 5.332], [5.133, 9.379, 5.828], [8.19, 9.201, 10.385], [4.852, 5.486, 9.57], [10.137, 6.154, 10.543], [7.627, 7.433, 12.162], [8.955, 9.348, 6.969], [5.249, 9.946, 12.012], [5.259, 4.156, 5.388], [10.283, 5.754, 13.762], [8.006, 8.988, 11.988], [10.106, 4.174, 14.185], [4.961, 1.982, 10.058], [7.622, 4.854, 12.51], [8.358, 6.497, 8.222], [2.699, 8.399, 12.087], [6.541, 2.594, 12.023], [3.891, 3.321, 12.272], [4.256, 7.725, 7.769], [8.719, 6.399, 9.794], [10.209, 5.929, 12.141], [6.817, 6.023, 8.146], [4.636, 0.915, 12.482], [1.745, 9.146, 13.219], [2.641, 6.815, 12.127], [5.795, 0.706, 9.461], [9.848, 2.943, 7.945], [9.446, 10.3, 8.183], [4.23, 8.832, 12.501], [4.066, 5.213, 5.766], [10.423, 1.984, 11.169], [5.896, 3.523, 7.798], [5.955, 1.586, 5.873], [10.474, 4.151, 5.655], [6.244, 3.152, 6.252], [1.408, 8.662, 8.006], [2.59, 8.597, 5.765], [10.284, 9.016, 6.043], [8.441, 7.936, 7.542], [7.649, 3.633, 11.453], [9.81, 0.632, 10.578], [6.064, 0.06, 6.486], [7.864, 3.404, 6.066], [1.165, 8.214, 6.472], [2.559, 4.74, 5.318], [1.379, 4.453, 7.822], [7.398, 0.997, 9.477], [1.57, 8.339, 17.619], [1.242, 4.994, 6.27], [0.971, 6.608, 6.301], [2.51, 6.645, 9.304], [7.635, 6.269, 13.258], [8.707, 0.031, 9.613], [5.36, 9.969, 10.407], [7.102, 4.122, 10.008], [9.262, 3.897, 6.73], [3.867, 6.323, 8.559], [2.41, 8.995, 10.572], [5.434, 0.229, 7.986], [4.122, 8.143, 6.171], [0.336, 7.564, 10.194], [6.134, 4.733, 8.86], [9.126, 5.378, 7.372], [7.634, 10.082, 6.329], [3.843, 5.244, 7.365], [3.293, 7.607, 18.72], [5.291, 7.87, 22.675], [5.289, 10.593, 22.481], [0.184, 10.428, 13.757], [8.79, 7.869, 22.673], [7.042, 5.384, 24.436], [8.711, 5.412, 20.287], [5.402, 1.908, 19.142], [8.793, 10.593, 22.482], [0.04, 2.943, 24.486], [8.79, 4.091, 24.063], [-0.01, 2.315, 18.857], [5.331, 5.582, 20.419], [3.539, 5.384, 24.436], [8.788, 2.619, 22.673], [3.488, 2.473, 19.157], [3.539, 8.192, 24.488], [7.04, 2.942, 24.492], [8.782, 10.315, 20.309], [1.493, 1.18, 14.982], [9.58, 1.546, 14.638], [8.792, 9.34, 24.065], [0.041, 8.192, 24.488], [0.041, 10.634, 24.439], [3.377, 10.095, 15.375], [1.919, 5.18, 20.319], [5.702, 9.041, 15.13], [3.714, 3.172, 17.208], [6.803, 4.25, 20.08], [7.087, 6.629, 20.879], [7.128, 9.208, 20.317], [0.039, 5.384, 24.436], [1.791, 4.09, 24.063], [0.071, 9.541, 17.523], [3.447, 6.554, 20.839], [8.853, 9.112, 18.36], [7.04, 10.633, 24.438], [4.088, 8.156, 16.882], [0.04, 1.34, 20.783], [8.792, 5.344, 22.479], [3.932, 4.131, 20.102], [1.791, 10.592, 22.481], [5.291, 5.344, 22.48], [5.291, 2.619, 22.676], [7.249, 1.313, 20.81], [5.291, 4.09, 24.063], [7.04, 6.755, 22.963], [2.07, 3.503, 14.53], [8.781, 1.168, 18.684], [0.108, 6.026, 20.76], [1.791, 2.618, 22.674], [5.268, 7.044, 19.029], [3.54, 2.943, 24.489], [3.54, 1.504, 22.964], [7.284, 2.562, 19.149], [7.041, 8.192, 24.49], [1.789, 5.344, 22.48], [1.791, 9.34, 24.064], [1.051, 0.544, 18.486], [3.836, 6.741, 14.819], [0.039, 6.754, 22.962], [5.291, 9.34, 24.065], [0.039, 1.504, 22.963], [1.79, 7.87, 22.672], [3.54, 10.634, 24.44], [2.232, 5.986, 18.596], [1.591, 3.325, 19.506], [7.229, 7.891, 18.709], [4.93, 3.658, 14.683], [7.039, 1.504, 22.965], [3.54, 6.755, 22.962], [1.614, 10.318, 20.433], [1.144, 6.291, 14.4], [3.214, 9.16, 19.99], [3.634, 0.487, 17.977], [5.226, 1.336, 15.929], [6.822, 7.34, 16.768], [5.155, 5.462, 16.71], [5.24, 3.734, 16.436], [5.252, 10.413, 20.156], [2.139, 8.11, 15.382], [6.304, 6.412, 14.174], [3.126, 5.186, 13.434], [0.024, 9.218, 20.41], [0.683, 1.578, 12.521], [9.282, 9.437, 12.838], [3.515, 1.758, 14.323], [5.494, 7.355, 15.569], [3.31, 1.238, 20.756], [6.814, 3.238, 17.192], [6.74, 9.828, 12.577], [8.896, 6.433, 14.267], [8.534, 6.44, 18.691], [9.152, 3.654, 19.416], [0.393, 2.718, 15.068], [0.152, 9.418, 15.561], [0.21, 2.923, 16.844], [4.666, 10.302, 16.697]]}, "notes_on_the_results": {"known_limit": "Where our DFT code holds a lanthanide's 4f shell in the core, it uses pslibrary's PAW files with an added f projector. That projector was set by agreement with VASP, so a repeat in VASP isn't wholly independent. "}, "run_times": ["melt and quench of 2 cells with the learned potential PET-MAD, 64 runs (170 atoms): 2,822 to 5,839 s each on 4 vCPUs (AMD EPYC, Intel Xeon).", "r²SCAN relaxation in our DFT code, 128 runs (170 atoms): 163 to 1,241 s each on 16 vCPUs (AMD EPYC, Intel Xeon).", "HSE06 single point in our DFT code, 3 runs (170 atoms): 606 to 1,069 s each on 16 vCPUs (AMD EPYC, Intel Xeon)."]}